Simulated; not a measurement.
{"title": "CH₃F breaking its C–F bond, on bare AlN(10-10)", "sort": "an etchant's dissociation", "process": "chemical etching, by neutral molecules or atoms in a vacuum, with no ions, light or solvent", "equation": "the surface + CH₃F(g) → CH₃ (on 1 N) + F (on 1 Al)", "notation": "A star marks an atom that is bound to the rest of the solid, a dot a dangling bond, and (g) one molecule or atom in the gas.", "surface": "bare AlN(10-10).", "molecules": ["CH₃F, fluoromethane"], "series": [{"series": "A molecule breaks one of its bonds on a bare surface (the surface: bare AlN(10-10))", "what_changes": "the etchant", "here": "CH₃F"}, {"series": "A molecule breaks one of its bonds on a bare surface (the etchant: CH₃F)", "what_changes": "the surface and its site", "here": "bare AlN(10-10)"}], "method": {"slab": "The slab was cut from the bulk crystal, with 4 bilayers and a bare, relaxed back. The lowest 2 are held. For this record DFT relaxed all but the 48 held atoms of the slab's 96 (Al₄₈N₄₈), in a periodic cell of 10.56 by 9.95 Å at 118° (0.93 nm²) that is 25 Å high. The cell's sides and the held atoms' places were set beforehand, with our DFT code, another plane-wave PAW code.", "dft": "Plane-wave PAW DFT in VASP 6.6.1, with a cutoff of 500 eV, the Γ point alone, Gaussian smearing of 0.01 eV and a dipole correction. Each gas is one molecule in a box, at the same cutoff. The PAW datasets are VASP's Al, C_GW_new, F_GW_new, H_GW and N_GW_new, whose projectors are applied in real space on slabs. Structures were converged on r²SCAN+rVV10's own forces, to 0.03 eV/Å unless a doubt says otherwise, by our optimiser, in which a learned potential only chooses the next point. Each energy is then a single point from a fresh start, with its total moment held at a whole number. Where a closed shell on a slab had orbitals that polarise easily, or a narrow gap, a start with opposed moments was tried too, and a triplet if that won, if the gap was narrow or, in r²SCAN+rVV10, if one atom had filled and empty levels close together. A molecule with a small gap was tried at other total moments. Other methods began from r²SCAN+rVV10's moments, and on a slab kept an open shell's total. The lowest state is given, and that search can miss a lower one. The values in HSE06-D3(BJ), rev-vdW-DF2 and RPBE are such single points on r²SCAN+rVV10's structures, and not those methods' own minima or saddles. RPBE has no dispersion term, so can put a state that dispersion binds, as it does a large adsorbed molecule, far too high. Short launches in RPBE start each run, seed its spins, and print the charges of r²SCAN+rVV10's orbitals, which they then hold still. Their energies and forces, of which VASP can warn, aren't used. HSE06's exact exchange is on VASP's coarser grid (PRECFOCK = Fast), which by an estimate puts about 1% of such cases off by 0.02 to 0.05 eV, or over 10% of a small value.", "search": "Paths were searched with the potential PET-MAD (PET-MAD-S 1.6, learned from r²SCAN without spin), with D3(BJ) added. From 3 choices of reacting atoms it relaxed 112 poses with the bonds half made, tried to climb from 18 of them to saddles, and drove the bonds from 10 other starts, and found 10 paths, repeats included. One of the lowest paths was then tried in DFT. Each saddle has a negative curvature in DFT, and was followed down on both sides. A lower path, or another reaction altogether, may exist. Any barrier between the gas and the path's start wasn't searched for in DFT. Beside those counts, a second search from 32 new starts, with another learned potential, offered DFT no further path. The lowest product was sought from poses of the whole gas, and then by 200 relaxations in another learned potential, with the fragments set down at random sites or as in like cases' products. DFT relaxed 3 of the forms that those searches gave. The times that are listed leave out those searches' runs on the potentials.", "zero_point_terms": "They are harmonic, from the vibrations of 11 atoms at and around the reacting bonds, with all the others held. DFT's are from central differences of 0.03 Å, which soften the turning of an X–H, so that a free H₂'s or HF's reads up to about 200i cm⁻¹. "}, "known_errors": ["This sort of step hasn't been checked against measurements. Where 17 saddles from the same search were set against experiments, mostly for small molecules on silicon and metals, r²SCAN+rVV10's energy from the gas was off by 0.38 eV on average (70% of their mean size), and too low in 16. These checks, and any counts of repeated searches, are from calculations in our DFT code, another code. The quickest 26 of 28 steps that were searched afresh in both codes had the same sort of outcome, though in one a search found only a part of the path. Their r²SCAN+rVV10 barriers and other energies differed by a mean 0.018 eV (under 2%), and by at most 0.05 eV but for two reaction energies (0.13 and 0.28 eV), whose searches probably found different products. The other 2 weren't compared.", "In a random 44 steps with a whole barrier, a harder search from another seed moved that by a mean 0.04 eV (3%), and lowered no highest saddle by over 0.05 eV, but in two it found only a barrier 0.3 or 0.5 eV (5 or 48%) higher. Of eight with a partial or stray path, it lowered one by 1.05 eV (75% of those barriers' mean). Of 11 with no barrier, it gave a saddle in one. ", "Energies are electronic ones, extrapolated to no smearing, with no zero-point, thermal or entropy terms and no spin–orbit coupling. They hold for this slab and coverage, and the slab's size wasn't varied for this case.", "The usual search tries only some starts, at nearby pairs of sites, so for a dissociation it can miss a much easier route, such as an attack from another side or by a farther atom."], "reacting_bonds": {"mechanism_searched": "One C–F bond parts. The halves were drawn towards open atoms of the surface, but are free to end anywhere, or to part further.", "site_and_mechanism": "with F drawn to Al and C to N", "bonds_to_break": ["F101–C97"], "pairs_that_the_search_drew_together": ["Al85–F101", "N91–C97"]}, "outcome": "One saddle was found on the path.", "values": [{"quantity": "barrier", "definition": "The energy of the saddle less that of the adsorbed complex. The path itself starts 0.04 eV above the latter, and no barrier between those two was calculated.", "eV": {"r²SCAN+rVV10": 0.9, "HSE06-D3(BJ)": 1.11, "rev-vdW-DF2": 0.78, "RPBE": 0.79}, "agreement": "The slab's 3 methods with dispersion span 0.33 eV, or 37% of r²SCAN+rVV10's value.", "zero_point_term_to_add_eV": {"r²SCAN+rVV10": -0.07}}, {"quantity": "saddle's energy from the gas", "definition": "The energy of the saddle less that of the reactants apart. It's negative where the saddle lies below the gas's level.", "eV": {"r²SCAN+rVV10": -0.09, "HSE06-D3(BJ)": 0.22, "rev-vdW-DF2": -0.06, "RPBE": 0.45}, "agreement": "The slab's 3 methods with dispersion disagree on the sign, and span 0.31 eV. RPBE, without dispersion, has the opposite sign to r²SCAN+rVV10.", "zero_point_term_to_add_eV": {"r²SCAN+rVV10": -0.04}}, {"quantity": "reverse barrier", "definition": "The energy of the saddle less that of the path's end.", "eV": {"r²SCAN+rVV10": 3.71, "HSE06-D3(BJ)": 3.96, "rev-vdW-DF2": 3.51, "RPBE": 3.4}, "agreement": "The slab's 3 methods with dispersion span 0.45 eV, or 12% of r²SCAN+rVV10's value.", "zero_point_term_to_add_eV": {"r²SCAN+rVV10": -0.08}}, {"quantity": "adsorption energy", "definition": "The energy of the adsorbed complex less that of the reactants apart. It's negative where the gas binds, before it reacts. Only places near the reacting sites were searched.", "eV": {"r²SCAN+rVV10": -0.99, "HSE06-D3(BJ)": -0.89, "rev-vdW-DF2": -0.84, "RPBE": -0.34}, "agreement": "The slab's 3 methods with dispersion agree on the sign, and span 0.15 eV, or 15% of r²SCAN+rVV10's value. RPBE, without dispersion, has the same sign as r²SCAN+rVV10.", "zero_point_term_to_add_eV": {"r²SCAN+rVV10": 0.04}}, {"quantity": "reaction energy", "definition": "The energy of the path's end less that of the reactants apart. It's negative where the step releases energy. The product is the minimum in which this path ends, and may not be the lowest.", "eV": {"r²SCAN+rVV10": -3.8, "HSE06-D3(BJ)": -3.74, "rev-vdW-DF2": -3.57, "RPBE": -2.95}, "agreement": "The slab's 3 methods with dispersion agree on the sign, and span 0.23 eV, or 6% of r²SCAN+rVV10's value. RPBE, without dispersion, has the same sign as r²SCAN+rVV10.", "zero_point_term_to_add_eV": {"r²SCAN+rVV10": 0.04}}], "rate_constants": {"about": "log₁₀ of rates in s⁻¹ over one saddle at one site, by harmonic transition-state theory. Each takes its method's energies, and r²SCAN+rVV10's quantum vibrations of the atoms that the zero-point terms cover, with those under 50 cm⁻¹ raised to that. The spread is that of the methods with dispersion. It isn't the whole error, since tunnelling, other paths, anharmonic motion and the other atoms' entropy are left out. None is given where a barrier is too low for the theory, or from a molecule that the method binds by under 3kT. They haven't been checked against measurements, and aren't rates of growth or etching.", "tables": [{"of": "From the gas over the saddle. It's for a free site and an ideal gas at 1 Torr, and holds while adsorbed molecules mostly desorb again. None is given where they would mostly fill the site.", "rates": [{"celsius": 250, "log10_per_second": {"r²SCAN+rVV10": 3.3, "HSE06-D3(BJ)": 0.4, "rev-vdW-DF2": 3.1, "RPBE": -1.8}, "spread_in_decades": 2.9}, {"celsius": 600, "log10_per_second": {"r²SCAN+rVV10": 3.3, "HSE06-D3(BJ)": 1.5, "rev-vdW-DF2": 3.2, "RPBE": 0.2}, "spread_in_decades": 1.8}]}, {"of": "From the adsorbed complex over the saddle. The molecule can desorb instead, so this doesn't rank gases by how readily they react.", "rates": [{"celsius": 25, "log10_per_second": {"r²SCAN+rVV10": -1.7, "HSE06-D3(BJ)": -5.3, "rev-vdW-DF2": 0.3, "RPBE": 0.1}, "spread_in_decades": 5.6}, {"celsius": 250, "log10_per_second": {"r²SCAN+rVV10": 4.5, "HSE06-D3(BJ)": 2.4, "rev-vdW-DF2": 5.6, "RPBE": 5.5}, "spread_in_decades": 3.2}, {"celsius": 600, "log10_per_second": {"r²SCAN+rVV10": 7.8, "HSE06-D3(BJ)": 6.5, "rev-vdW-DF2": 8.5, "RPBE": 8.4}, "spread_in_decades": 2.0}]}, {"of": "Backwards from the path's end over the saddle.", "rates": [{"celsius": 25, "log10_per_second": {"r²SCAN+rVV10": -48.3, "HSE06-D3(BJ)": -52.5, "rev-vdW-DF2": -44.9, "RPBE": -43.0}, "spread_in_decades": 7.6}, {"celsius": 250, "log10_per_second": {"r²SCAN+rVV10": -21.5, "HSE06-D3(BJ)": -23.9, "rev-vdW-DF2": -19.6, "RPBE": -18.5}, "spread_in_decades": 4.3}, {"celsius": 600, "log10_per_second": {"r²SCAN+rVV10": -7.2, "HSE06-D3(BJ)": -8.6, "rev-vdW-DF2": -6.0, "RPBE": -5.4}, "spread_in_decades": 2.6}]}]}, "notes": ["A separate search over sites and conformers found no product of this equation alone that lies more than 0.05 eV below this path's."], "states": {"about": "All of these are r²SCAN+rVV10's, unless a key names another method. An atom's number is its place in the cell, and a bonded neighbour is any atom within about 1.3 times the sum of the covalent radii, which at a saddle can be a mere contact. Energies count from the surface before the step, with any arriving gas far away. An imaginary wavenumber is from DFT's curvature along a direction that the optimiser's model gave, so its size is roughly a lower limit. Stiff vibrations are the harmonic ones above 1300 cm⁻¹, of the atoms around the reacting bonds alone. A slab's gap and edges are those of the whole thin slab at its k-points, surface states and underside included, so they aren't the material's own. Where a molecule has no bound empty level, its LUMO is a state of its box. The dipole is the whole cell's, and is positive where its positive end is on top. Bader's charges are from VASP's smooth valence density, in basins that critic2 found, and in tests lay up to 0.23 e from those of our DFT code (about 6% of Si's, and 10% of H's). ", "in_order": [{"state": "the surface before the step", "is": "a minimum", "bonded_neighbours_Å": {"Al85": "N91 1.76, N81 1.83, N79 1.83", "N91": "Al85 1.76, Al76 1.83, Al74 1.83"}, "bader_charges_e": {"Al85": 2.34, "N91": -2.33}, "gap_eV": {"r²SCAN+rVV10": 3.12, "HSE06-D3(BJ)": 3.89}, "band_edges_from_the_vacuum_eV": {"r²SCAN+rVV10": {"highest_filled": -5.85, "lowest_empty": -2.73}, "HSE06-D3(BJ)": {"highest_filled": -6.34, "lowest_empty": -2.45}}, "dipole_e_Å": -0.01}, {"state": "the arriving gas", "is": "a molecule of CH₃F", "lengths_Å": {"F101–C97": 1.39}, "stiff_vibrations_per_cm": [1467, 1481, 1483, 3018, 3108, 3110], "bonded_neighbours_Å": {"C97": "H100 1.09, H98 1.09, H99 1.09, F101 1.39", "F101": "C97 1.39"}, "bader_charges_e": {"C97": 0.56, "F101": -0.67}, "homo_lumo_gap_eV": {"r²SCAN+rVV10": 8.3, "HSE06-D3(BJ)": 9.04}}, {"state": "the adsorbed complex", "is": "a minimum off the path, the lowest that was found with the gas whole, which may lie at another site", "energy_eV": -0.99, "lengths_Å": {"F101–C97": 1.46, "F101–Al85": 1.92, "C97–Al85": 3.11}, "stiff_vibrations_per_cm": [1421, 1461, 1479, 3008, 3145, 3187], "bonded_neighbours_Å": {"Al85": "N91 1.78, N79 1.86, N81 1.87, F101 1.92", "C97": "H98 1.09, H99 1.09, H100 1.09, F101 1.46", "F101": "C97 1.46, Al85 1.92"}, "bader_charges_e": {"Al85": 2.42, "C97": 0.33, "F101": -0.73, "sum over the atoms from the gas": -0.05}, "gap_eV": {"r²SCAN+rVV10": 2.93, "HSE06-D3(BJ)": 3.69}, "dipole_e_Å": 0.43}, {"state": "the path's start", "is": "a minimum", "energy_eV": -0.95, "lengths_Å": {"F101–C97": 1.46, "Al85–F101": 1.93, "N91–C97": 3.06}}, {"state": "the saddle", "is": "a saddle", "energy_eV": -0.09, "lengths_Å": {"F101–C97": 1.98, "Al85–F101": 1.75, "N91–C97": 2.52}, "imaginary_wavenumber_per_cm": 463, "stiff_vibrations_per_cm": [1410, 1425, 3104, 3278, 3296], "bonded_neighbours_Å": {"Al85": "F101 1.75, N91 1.82, N79 1.87, N81 1.87", "N91": "Al85 1.82, Al76 1.83, Al74 1.83", "C97": "H98 1.08, H99 1.08, H100 1.08", "F101": "Al85 1.75"}, "bader_charges_e": {"Al85": 2.44, "N91": -2.15, "C97": 0.07, "F101": -0.77, "sum over the atoms from the gas": -0.29}, "gap_eV": {"r²SCAN+rVV10": 1.6, "HSE06-D3(BJ)": 2.4}, "dipole_e_Å": 0.3}, {"state": "the path's end", "is": "a minimum", "energy_eV": -3.8, "lengths_Å": {"F101–C97": 2.86, "Al85–F101": 1.67, "N91–C97": 1.48}, "stiff_vibrations_per_cm": [1432, 1449, 1478, 2695, 3033, 3090], "bonded_neighbours_Å": {"Al85": "F101 1.67, N81 1.88, N79 1.88, N91 1.93", "N91": "C97 1.48, Al76 1.90, Al74 1.90, Al85 1.93", "C97": "H98 1.09, H100 1.09, H99 1.12, N91 1.48", "F101": "Al85 1.67"}, "bader_charges_e": {"Al85": 2.44, "N91": -1.92, "C97": 0.33, "F101": -0.87, "sum over the atoms from the gas": -0.59}, "gap_eV": {"r²SCAN+rVV10": 3.01, "HSE06-D3(BJ)": 3.78}, "dipole_e_Å": -0.18}]}, "structures": {"about": "Positions in Å of the reacting groups and the atoms that hold them, with the vacuum along +z. The minima and saddles are r²SCAN+rVV10's. The slab is periodic in its plane, so two bonded atoms may be printed a cell apart.", "the path's start": "Al74 -4.67 8.76 14.08; Al76 -1.95 10.22 14.08; N79 -3.22 6.06 14.02; N81 -0.50 7.51 14.01; Al85 -2.20 7.42 14.76; N91 -3.04 8.99 14.85; C97 -2.34 7.93 17.64; H98 -2.04 7.45 18.57; H99 -3.41 8.07 17.54; H100 -1.80 8.85 17.42; F101 -1.94 6.97 16.62", "the saddle": "Al74 -4.68 8.75 14.07; Al76 -1.93 10.22 14.06; N79 -3.23 6.06 14.01; N81 -0.50 7.51 14.01; Al85 -2.17 7.36 14.83; N91 -3.03 8.97 14.82; C97 -2.83 8.79 17.33; H98 -2.53 8.21 18.19; H99 -3.88 8.83 17.10; H100 -2.21 9.62 17.03; F101 -2.05 7.14 16.56", "the path's end": "Al74 -4.71 8.74 14.02; Al76 -1.90 10.24 14.02; N79 -3.22 6.08 14.02; N81 -0.52 7.52 14.02; Al85 -2.14 7.31 14.94; N91 -3.05 9.01 14.90; C97 -3.31 9.52 16.26; H98 -3.92 8.83 16.86; H99 -3.88 10.48 16.27; H100 -2.38 9.74 16.81; F101 -1.98 7.00 16.58"}, "run_times": ["search for the step's paths with the learned potential PET-MAD and D3(BJ) (101 atoms): 2,423 s on 16 vCPUs (AMD EPYC).", "starts for a second search with the learned potential PET-MAD and D3(BJ) (101 atoms): 316 s on 8 vCPUs (AMD EPYC).", "searches for saddles and their ends with a learned potential, and not DFT (101 atoms): 41 s on one shared H100.", "r²SCAN+rVV10 relaxation in VASP, with the learned potential PET-MAD choosing the steps (96 atoms): 227 s on 16 vCPUs (AMD EPYC).", "r²SCAN+rVV10 single point in VASP, after a rough start in RPBE, 10 runs (96 to 101 atoms): 158 to 562 s each on 32 vCPUs (AMD EPYC).", "r²SCAN+rVV10 relaxation of a molecule in VASP, with the learned potential PET-MAD choosing the steps (5 atoms): 391 s on 8 vCPUs (AMD EPYC).", "r²SCAN+rVV10 single point of a molecule in VASP, after a rough start in RPBE (5 atoms): 122 s on 8 vCPUs (AMD EPYC).", "r²SCAN+rVV10 search for saddles and their ends in VASP, with the learned potential PET-MAD choosing the steps (101 atoms): 1,825 s on 32 vCPUs (Intel Xeon).", "r²SCAN+rVV10 relaxation in VASP, with the learned potential PET-MAD choosing the steps, 6 runs (101 atoms): 152 to 311 s each on 32 vCPUs (AMD EPYC, Intel Xeon).", "rev-vdW-DF2 single point of a molecule in VASP, after a rough start in RPBE (5 atoms): 35 s on 8 vCPUs (AMD EPYC).", "RPBE single point of a molecule in VASP, after a rough start in RPBE (5 atoms): 16 s on 8 vCPUs (AMD EPYC).", "HSE06-D3(BJ) single point of a molecule in VASP, after a rough start in RPBE (5 atoms): 29 s on 8 vCPUs (AMD EPYC).", "rev-vdW-DF2 single point in VASP, after a rough start in RPBE, 4 runs (96 to 101 atoms): 112 to 306 s each on 16 vCPUs (AMD EPYC, Intel Xeon).", "RPBE single point in VASP, after a rough start in RPBE, 4 runs (96 to 101 atoms): 115 to 240 s each on 16 vCPUs (AMD EPYC).", "HSE06-D3(BJ) single point in VASP, after a rough start in RPBE, 4 runs (96 to 101 atoms): 247 to 2,105 s each on 32 vCPUs (AMD EPYC).", "r²SCAN+rVV10 force constants by finite differences in VASP, 4 runs (96 to 101 atoms): 1,542 to 4,696 s each on 32 vCPUs (AMD EPYC).", "r²SCAN+rVV10 force constants by finite differences in VASP (5 atoms): 581 s on 8 vCPUs (AMD EPYC)."]}